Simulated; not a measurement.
{"formula": "LaFe2B6", "space_group": "Immm", "property": "relaxed structure and formation energy", "method": {"name": "r²SCAN", "program": "dft", "known_error": "On magnetic metals in our tests, it missed measured formation enthalpies by 0.08 eV per atom and volumes by 2% on average. Its competing phases and elements may have used any of our builds. Put on one zero, their energies agreed within 0.13 meV per atom in nine of ten, but about one magnetic run in fifty ended in another state."}, "notes": ["A learned potential took the relaxation's first steps, and DFT finished it. No distortion of lower symmetry was looked for, except any that an order of spins or orbitals brings, so the crystal may be unstable against one.", "The hull is built from a list of measured and predicted phases of these elements, in the same method. Most of those were relaxed by a learned potential and then loosely by DFT, which in a few left the potential's cell as it was.", "In our tests the cohesive energies of 22 transition metals missed by 0.4 eV per atom on average, and a compound carries its elements' errors in proportion.", "The states at the Fermi level are averaged over about 0.1 eV.", "A label such as B1 counts that element's sites, in the structure's order.", "Our list of phases has no other structure of this formula, so none was compared.", "r²SCAN puts the magnetic metals Cr, Fe and Co too low in energy beside many of their compounds, so one that has been made can seem unstable, most of all where that element is among its competing phases. In our tests, the formation energies of CoSb, Co₂P, Zr₂Co, HfCo₂, FeGe, FeSi and Cr₃Si lay about 0.1 to 0.2 eV per atom above measured ones, but those of Pt's alloys with Cr or Fe (CrPt₃, FePt, FePt₃ and Fe₃Pt) lay about as far below.", "r²SCAN can give a metal moments that are too large, or that the real one lacks, and can choose the wrong order."], "caution": "Some of these results are doubtful; see the notes after them.", "structure": {"cell": {"a": 3.129, "b": 6.533, "c": 8.307}, "sites": [["La", "2a", 0, 0, 0], ["Fe", "4j", 0.5, 0, 0.3424], ["B", "4h", 0, 0.1384, 0.5], ["B", "8l", 0, 0.2335, 0.3037]], "relaxed_in": "r²SCAN", "before_relaxation": {"source": "a calculated one from the Alexandria database", "space_group": "Immm", "cell": {"a": 3.181, "b": 6.343, "c": 8.272}, "sites": [["La", "2a", 0, 0, 0], ["Fe", "4j", 0.5, 0, 0.3439], ["B", "4h", 0, 0.1369, 0.5], ["B", "8l", 0, 0.2326, 0.3024]]}}, "values": {"formation_energy_eV_per_atom": -0.402, "energy_above_hull_meV_per_atom": 97, "cohesive_energy_eV_per_atom": 6.0, "band_gap_eV": 0.0, "states_at_fermi_level_per_eV_per_atom": 0.29, "unenhanced_sommerfeld_coefficient_mJ_per_K2_per_mol_of_atoms": 0.68, "density_g_per_cm3": 6.17, "volume_Å3_per_atom": 9.43, "magnetic_order": "antiferromagnetic", "kind_of_order_is_decided_in_this_method": true, "net_moment_μB_per_formula_unit": 0.0, "dimensions_of_bonding": 3, "is_polar": false, "nearest_neighbours_Å": {"B–B": 1.75, "Fe–B": 2.12, "La–B": 2.83}, "neighbours": {"La": "16 B (4 at 2.83, 8 at 2.85 and 4 at 2.95 Å), 2 La at 3.13 Å and 4 Fe at 3.25 Å", "Fe": "10 B (2 at 2.12, 4 at 2.21 and 4 at 2.23 Å), 1 Fe at 2.62 Å and 2 La at 3.25 Å [2 more Fe at 3.13 Å]", "B1": "3 B (2 at 1.75 and 1 at 1.81 Å), 4 Fe at 2.23 Å and 2 La at 2.83 Å", "B2": "3 B (1 at 1.75 and 2 at 1.81 Å), 3 Fe (1 at 2.12 and 2 at 2.21 Å) and 3 La (2 at 2.85 and 1 at 2.95 Å)"}, "lowest_mixture_of_other_formulas": [{"formula": "La2FeB10", "space_group": "Pbam", "share_of_atoms": 0.578, "formation_energy_eV_per_atom": -0.582, "structure_is_from": "Alexandria"}, {"formula": "Fe2B", "space_group": "I4/mcm", "share_of_atoms": 0.267, "formation_energy_eV_per_atom": -0.243, "structure_is_from": "the Materials Project"}, {"formula": "LaB6", "space_group": "Pm-3m", "share_of_atoms": 0.156, "formation_energy_eV_per_atom": -0.628, "structure_is_from": "the Materials Project"}], "energy_above_that_mixture_meV_per_atom": 97}, "notes_on_the_results": {"notes": ["The formation energy is relative to double hcp La, ferromagnetic bcc Fe and α-rhombohedral B.", "The relaxed crystal is itself among the listed phases, one from Alexandria.", "In its magnetic order, a distortion shifts atoms by up to 0.02 Å, which is averaged out in the structure that is given.", "It has no gap, as the valence and conduction bands overlap, by at least 0.38 eV."]}, "run_times": {"relaxation_and_ground_state": ["The learned potential PET-OMat, first guess at the structure, which DFT may not use (9 atoms): 9 s on 4 vCPUs (AMD EPYC).", "r²SCAN single point, 8 runs (9 atoms): from 8 s (432 k-points, light settings) to 18 s (576 k-points, spin-polarised, light settings) on 4 vCPUs (AMD EPYC), summing to 1.9 min.", "r²SCAN single point, 15 runs (spin-polarised): from 6 s (18 atoms, 216 k-points, light settings) to 21 s (18 atoms, 540 k-points) on 16 vCPUs, summing to 2.7 min.", "r²SCAN relaxation, 6 runs: from 8 s (9 atoms, 432 k-points, 7 steps) to 46 s (18 atoms, 245 k-points, spin-polarised, 10 steps) on 16 vCPUs (AMD EPYC), summing to 2.6 min.", "r²SCAN single point with band energies, 3 runs (18 atoms, 540 k-points, spin-polarised): from 19 s (bands at 43 k-points) to 69 s (bands at 424 k-points) on 16 vCPUs (AMD EPYC), summing to 1.9 min.", "Together these used 2.1 vCPU-hours."]}}